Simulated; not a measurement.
{"formula": "LaO(NO3)", "space_group": "Pmmn", "property": "electric field gradients and quadrupole couplings", "method": {"name": "r²SCAN", "program": "dft", "known_error": "In our tests on 74 crystals, 83 quadrupole couplings of various elements lay typically 10% from the measured ones, and within 25% four times in five, though small ones can be far off."}, "notes": ["The gradients are for atoms at rest. Vzz is the tensor's principal value of largest size. A coupling is the size of eQVzz/h, for the isotope's tabulated quadrupole moment Q (Stone, IAEA, INDC(NDS)-0833, 2021). A site's number counts its element's sites in the structure's order.", "The remaining notes are on the crystal's structure and ground state.", "The gap in r²SCAN is typically 20 to 30% too narrow, by our tests."], "caution": "Some of these results are doubtful; see the notes after them.", "structure": {"origin_choice": 2, "cell": {"a": 4.025, "b": 4.77, "c": 8.069}, "sites": [["La", "2a", 0.25, 0.25, 0.1307], ["N", "2a", 0.25, 0.25, 0.6308], ["O", "2a", 0.25, 0.25, 0.4794], ["O", "2b", 0.25, 0.75, 0.0272], ["O", "4e", 0.25, 0.024, 0.7115]], "relaxed_in": "r²SCAN", "starting_structure": "a calculated one from the Materials Project"}, "values": {"sites": {"La": {"Vzz_1e21_V_per_m2": 12.8, "asymmetry": 0.73, "isotope": "139La", "quadrupole_coupling_size_MHz": 63.6, "highest_NQR_line_MHz": 12.9}, "N": {"Vzz_1e21_V_per_m2": -0.61, "asymmetry": 0.59, "Vzz_axis": "along a", "isotope": "14N", "quadrupole_coupling_size_MHz": 0.304, "highest_NQR_line_MHz": 0.272}, "O1": {"Vzz_1e21_V_per_m2": -21.5, "asymmetry": 0.89, "isotope": "17O", "quadrupole_coupling_size_MHz": 13.3, "highest_NQR_line_MHz": 3.58}, "O2": {"Vzz_1e21_V_per_m2": 1.3, "asymmetry": 0.25, "isotope": "17O", "quadrupole_coupling_size_MHz": 0.803, "highest_NQR_line_MHz": 0.238}, "O3": {"Vzz_1e21_V_per_m2": 22.3, "asymmetry": 0.87, "isotope": "17O", "quadrupole_coupling_size_MHz": 13.8, "highest_NQR_line_MHz": 3.73}}}, "ground_state": {"method": "r²SCAN", "program": "dft", "energy_above_hull_meV_per_atom": 40, "magnetic_order": "none"}, "notes_on_the_results": {"notes": ["By Löwdin's projections, N's p orbital along the axis of Vzz holds 1.15 electrons, and the two across it 0.98 each on average. These counts move charge from anions to cations, so they compare only between sites with like neighbours, and to about 0.03 electron. In our tests an imbalance of under 0.2 electron followed the gradient poorly.", "Where the asymmetry is near 1, Vzz's sign and axis say little.", "The remaining notes are on the crystal's structure and ground state.", "The crystal lies 40 meV per atom above another structure of this formula, one built by analogy with a form of YNO₄, in space group Pcca."]}, "run_times": {"this_property": ["r²SCAN single point with electric field gradients (12 atoms, 252 k-points): 12 s on 4 vCPUs (AMD EPYC).", "r²SCAN single point (12 atoms, 252 k-points): 17 s on 4 vCPUs (AMD EPYC).", "Together these used 1.9 vCPU-minutes."]}}